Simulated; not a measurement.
{"formula": "NaTl2Rh3O8", "space_group": "R3m", "property": "band gap", "method": {"name": "HSE06, without phonons or spin–orbit coupling, but for the values that name the coupling", "program": "dft", "known_error": "In our tests on 13 compounds of Ru, Rh or Os without moments, to which it gave under 2.3 eV, HSE06's gap was always wider than the measured one, by 0.35 eV on average."}, "notes": ["The change that spin–orbit coupling makes to the gap is from HSE06 made self-consistent with it.", "Coordinates of k are in the reciprocal axes of the conventional cell."], "caution": "The crystal's structure or ground state is in some doubt; see the notes after the results.", "values": {"band_gap_eV": 0.69, "gap_type": "indirect", "valence_top_at": "zone-boundary point k = (0, 0.5, 1)", "conduction_bottom_at": "Γ", "least_direct_gap_eV": 0.89, "least_direct_gap_at": "Γ", "band_gap_with_spin_orbit_eV": 0.69, "least_direct_gap_with_spin_orbit_eV": 0.9}, "structure": {"cell": {"a": 6.234, "c": 16.488}, "sites": [["Na", "3a", 0, 0, 0], ["Tl", "3a", 0, 0, 0.2517], ["Tl", "3a", 0, 0, 0.6282], ["Rh", "9b", 0.1697, 0.8303, 0.4587], ["O", "3a", 0, 0, 0.3989], ["O", "3a", 0, 0, 0.8547], ["O", "9b", 0.1495, 0.8505, 0.7272], ["O", "9b", 0.1866, 0.8134, 0.1927]], "relaxed_in": "r²SCAN", "starting_structure": "a calculated one from the Alexandria database"}, "ground_state": {"method": "r²SCAN", "program": "dft", "energy_above_hull_meV_per_atom": 44, "band_gap_eV": 0.0, "band_gap_with_spin_orbit_eV": 0.0, "magnetic_order": "none"}, "notes_on_the_results": {"notes": ["The structure was relaxed as a metal's, since r²SCAN leaves it no gap.", "The remaining notes are on the crystal's structure and ground state.", "The ground state's bands, in r²SCAN, touch or overlap only slightly, and that functional can close a real gap.", "Spin–orbit coupling takes the ground state's density of states at the Fermi level from 0.09 to 0.06 per eV per atom."]}, "run_times": {"this_property": ["HSE06 single point with band energies, 2 runs (14 atoms, 108 k-points, bands at 3 k-points): 44 to 63 s each on 16 vCPUs (Intel Xeon).", "HSE06 single point (14 atoms, 108 k-points): 23 s on 16 vCPUs (Intel Xeon).", "HSE06+SOC single point with band energies, 2 runs (14 atoms, 108 k-points): 4.8 min (bands at 3 k-points) and 6.5 min (bands at 2 k-points) on 32 vCPUs (Intel Xeon).", "Together these used 6.6 vCPU-hours."]}}